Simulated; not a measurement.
{"formula": "Ca2CuSn6", "space_group": "Amm2", "property": "plasma frequency and Fermi velocity", "method": {"name": "r²SCAN", "program": "The DFT code and BoltzTraP2 26.3.1", "known_error": "In our tests on 28 metals, its plasma frequencies missed the measured ones by 13% in the median and were mostly too high, most of all in the magnets Fe and FeSn, at 1.7 and 2.6 times the measured."}, "notes": ["BoltzTraP2 interpolated the bands from 1023 irreducible k-points. The sums over the Fermi surface are at 300 K, without spin–orbit coupling. The plasma frequency is Drude's, unscreened. All electrons are taken to have one mean free path λ, which isn't calculated. Correlations that make electrons heavier are left out.", "The remaining notes are on the crystal's structure and ground state.", "r²SCAN puts grey tin, the reference for Sn, about 0.1 eV per atom too far below white tin, the metal (against the real difference in Mehl et al., arXiv:2010.07168). So a metal's formation energy can be about 0.1 eV too high for each Sn atom, as our fit to measured intermetallics also finds, with a wide scatter. That changes its energy above the hull only where elemental Sn is a competing phase."], "values": {"plasma_frequency_eV": 4.74, "rms_fermi_velocity_1e5_m_per_s": 8.19, "resistivity_times_mean_free_path_1e-16_ohm_m2": 19.4, "lowest_plasma_frequency_eV": 2.16, "highest_plasma_frequency_eV": 5.82, "resistivity_times_mean_free_path_along_best_axis_1e-16_ohm_m2": 13.2, "resistivity_times_mean_free_path_along_worst_axis_1e-16_ohm_m2": 70.6}, "structure": {"cell": {"a": 4.482, "b": 4.432, "c": 23.971}, "sites": [["Ca", "2a", 0, 0, 0], ["Ca", "2a", 0, 0, 0.341], ["Cu", "2b", 0.5, 0, 0.5567], ["Sn", "2a", 0, 0, 0.6141], ["Sn", "2a", 0, 0, 0.7348], ["Sn", "2b", 0.5, 0, 0.1148], ["Sn", "2b", 0.5, 0, 0.2359], ["Sn", "2b", 0.5, 0, 0.4516], ["Sn", "2b", 0.5, 0, 0.8769]], "relaxed_in": "r²SCAN", "starting_structure": "a calculated one from the Alexandria database"}, "ground_state": {"method": "r²SCAN", "program": "dft", "energy_above_hull_meV_per_atom": 39, "magnetic_order": "none"}, "notes_on_the_results": {"notes": ["The plasma frequency is 5.82 eV along a, 5.37 along b and 2.16 along c, with a root mean square of 4.74. On their own k-mesh, these sums have 0.34 states per eV and atom at the Fermi level.", "The resistivity times λ is 13.2 × 10⁻¹⁶ Ω m² along a, 15.5 along b and 70.6 along c, with a harmonic mean of 19.4."]}, "run_times": {"this_property": ["r²SCAN single point with band energies, 7 runs (9 atoms, 243 k-points): from 16 s (bands at 85 k-points) to 48 s (bands at 1,023 k-points) on 16 vCPUs (AMD EPYC), summing to 3.7 min.", "BoltzTraP2, band interpolation and Boltzmann transport, 4 runs (9 atoms, 5 bands): from 7 s (85 irreducible k-points) to 13 s (1,023 irreducible k-points) on 4 vCPUs (AMD EPYC), summing to 36 s.", "Together these used 62 vCPU-minutes."]}}